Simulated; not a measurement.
{"formula": "Ti5Si3", "space_group": "P6_3/mcm", "property": "a calculation that gave no result", "of": {"calculation": "a core-hole calculation", "settings": {"element": "Ti", "functional": "hse06"}}, "method": {"name": "a core-hole calculation in HSE06, for the crystal as relaxed in r²SCAN", "program": "dft"}, "structure": {"cell": {"a": 7.445, "c": 5.112}, "sites": [["Ti", "4d", "1/3", "2/3", 0], ["Ti", "6g", 0.2506, 0, 0.25], ["Si", "6g", 0.6081, 0, 0.25]], "relaxed_in": "r²SCAN", "starting_structure": "a measured one from the Crystallography Open Database"}, "ground_state": {"method": "r²SCAN", "program": "dft", "energy_above_hull_meV_per_atom": 0, "magnetic_order": "none"}, "notes_on_the_results": {"notes": ["The DFT code gave no binding energy, since with the hole the supercell's moments or occupations changed by more than it allows for a hole."]}, "run_times": {"this_calculation": ["HSE06 single point (16 atoms, 128 k-points): 5.8 min on 16 vCPUs (AMD EPYC).", "HSE06 ΔSCF core-level binding energy from a ground state and a spin-polarised core-hole run, with its final state rejected (64 atoms, 32 k-points): 4.8 h on 32 vCPUs (Intel Xeon).", "Together these used 155 vCPU-hours."]}}